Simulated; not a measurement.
{"formula": "LaAu2ZnAl2", "space_group": "P-3m1", "property": "Mössbauer parameters", "of": {"nucleus": "197Au"}, "method": {"name": "r²SCAN", "program": "dft", "known_error": "Those of linear gold(I) were 11 to 38% too small, and those of square-planar gold(III) up to 1.9 mm/s off, most of all where the measured one is near zero."}, "notes": ["Spin–orbit coupling is left out, which can move the gradients at and beside Au. In our tests it moved some heavy elements' by next to nothing, and Bi's in Bi₂Se₃ by over half.", "The line was fitted to shifts from −1.47 to +2.45 mm/s, so one outside that range may be further off."], "values": {"sites": {"Au": {"isomer_shift_mm_per_s": null, "quadrupole_splitting_mm_per_s": 0.87, "Vzz_1e21_V_per_m2": 8.21, "asymmetry": 0, "Vzz_axis": "along c (towards a neighbouring Al)"}}}, "structure": {"cell": {"a": 4.398, "c": 7.206}, "sites": [["La", "1a", 0, 0, 0], ["Au", "2d", "1/3", "2/3", 0.2935], ["Zn", "1b", 0, 0, 0.5], ["Al", "2d", "1/3", "2/3", 0.6752]], "relaxed_in": "r²SCAN", "starting_structure": "a calculated one from the Alexandria database"}, "ground_state": {"method": "r²SCAN", "program": "dft", "energy_above_hull_meV_per_atom": 104, "magnetic_order": "none"}, "notes_on_the_results": {"notes": ["The parameters are for atoms at rest. Velocities are for the γ ray of 77.3 keV. The splitting has the sign of eQVzz, for the ground level's tabulated quadrupole moment Q of +547 mb (Stone, IAEA, INDC(NDS)-0833, 2021).", "At Au the isomer shift comes out as +5.70 mm/s.", "By Löwdin's projections in the DFT code, Au's d orbitals hold 9.57 electrons, and dxy + dx²−y² − (dxz + dyz)/2 − dz² is −0.03, with z along the axis of Vzz. These counts move charge from anions to cations, so they compare only between sites with like neighbours, and to about 0.03 electron. A positive imbalance makes Vzz more positive, but uneven p orbitals, which aren't counted, often outweigh it.", "The isomer shift is against a source in Pt, from the density at the nucleus by a straight line that is fitted to the measured shifts of 12 sites. It misses those by nearly a fifth of their range, so the shift isn't given as a value."]}, "run_times": {"this_property": ["r²SCAN single point with electric field gradients (6 atoms, 3,600 k-points): 44 s on 4 vCPUs (Intel Xeon).", "r²SCAN single point with electric field gradients on a coarser k-mesh as a check (6 atoms, 1,944 k-points): 16 s on 4 vCPUs (Intel Xeon).", "r²SCAN single point (6 atoms, 847 k-points): 17 s on 4 vCPUs (AMD EPYC).", "Together these used 5.1 vCPU-minutes."]}}